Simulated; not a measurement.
{"material": "amorphous In₄₆Al₃₅Sn₁₁Zn₈ oxide", "nominal_atomic_percent": {"Al": 13.92, "In": 18.29, "O": 60.24, "Sn": 4.37, "Zn": 3.18}, "how_its_cells_were_made": "The learned potential PET-MAD-S 1.6 cooled 6 melts of about 99 atoms (starting temperature 3400 to 3700 K) at 76 to 82 K/ps, with its pressure corrected to DFT's, to 45% of their starting temperature, and then to 300 K in a few ps. VASP, in r²SCAN+rVV10 without spin, then relaxed each glass's atoms and volume at 0 K. Springs kept the hot anions from pairing. So fast a quench leaves more disorder than a real glass has, and the composition may really crystallise or unmix.", "cells": 6, "density": {"method": "The volume that VASP's r²SCAN+rVV10 gave after the learned potential's quench.", "known_error": "It was 4% from the measured density (root mean square) in 45 oxide glasses and dense films.", "g_per_cm3": 5.6}, "thermal_conductivity": {"method": "Calculated by the harmonic theory of Allen and Feldman, in r²SCAN+rVV10 without spin, by our plane-wave PAW DFT code. That relaxed each cell's atoms again at its volume, to 0.003 eV/Å, and found its force constants by perturbation theory, at 500 eV and Γ. They were interpolated to 4×4×4 wavevectors, with the long-ranged forces of the Born charges. A mode's diffusivity sums its couplings to the others by the heat flux, and we gave that sum's delta function a Gaussian's standard deviation of 1.1 to 1.2 meV, which is four spacings of the lower half of the modes. The modes have Bose–Einstein statistics, and the structure is frozen at every temperature. Anharmonicity, the long free paths of sound waves, any electrons' heat and a film's interfaces are left out.", "known_error": "It usually reads low, and it failed its check on films. For about 55 bulk oxide glasses at room temperature, it gave a median 0.8 of the measured value, and 0.65 to 1.1 for eight in ten. About a quarter of those were measured as diffusivities, which we multiplied by our own heat capacities. For 19 oxide and nitride films the median was 0.8 too, but that range was 0.5 to 1.6, and it predicted the changes between one laboratory's films no better than assuming none. In–Zn and In–Ga–Zn oxides read 0.45 to 0.75, and no oxide of Hf or Zr could be checked. Other temperatures are nearly unchecked, and the cold values can be much lower still, as Si₃N₄'s was at 100 K.", "numerical_tests": "In tests on three to fourteen oxide cells each, other k-points, a higher cutoff or HSE06 moved the value at 300 K by under 2%. Twice the atoms moved Al₂O₃'s by 2%, and SiO₂'s by −1 ± 8%. VASP's force constants, with our own sum, agreed within 3% in two cells.", "at_300_k_w_per_m_k": 0.789, "its_standard_error_over_the_cells": 0.01, "by_cell_at_300_k_w_per_m_k": {"1": 0.833, "2": 0.79, "3": 0.771, "4": 0.753, "5": 0.802, "6": 0.785}, "thermal_diffusivity_at_300_k_mm2_per_s": 0.319, "by_temperature_w_per_m_k": {"100 K": 0.409, "150 K": 0.555, "200 K": 0.661, "250 K": 0.736, "300 K": 0.789, "400 K": 0.856, "500 K": 0.893, "600 K": 0.915}}, "minimum_thermal_conductivity": {"method": "Cahill and Pohl's formula, for comparison, with the speeds of sound from Voigt's averages of VASP's r²SCAN+rVV10 elastic constants. For those a learned potential proposed how the ions follow a strain.", "known_error": "For about 75 oxides and nitrides, the value at 300 K was a median 1.0 times the measured one, and 0.7 to 1.6 for eight in ten. Such cells' Young's moduli average about a fifth under the measured ones, so the speeds are probably a tenth low.", "longitudinal_and_transverse_speeds_km_per_s": [5.42, 2.76], "at_300_k_w_per_m_k": 1.0, "at_high_temperature_w_per_m_k": 1.1}, "thermodynamics": {"method": "Our harmonic sums over the same r²SCAN+rVV10 modes of our DFT code, at constant volume.", "known_error": "They weren't checked against measurements. They leave out anharmonicity, expansion, the glass transition and the configurational entropy.", "heat_capacity_j_per_g_k": {"100 K": 0.18, "150 K": 0.27, "200 K": 0.344, "250 K": 0.4, "300 K": 0.442, "400 K": 0.496, "500 K": 0.528, "600 K": 0.547}, "vibrational_entropy_at_300_k_j_per_k_and_mole_of_atoms": 19.2, "zero_point_energy_mev_per_atom": 71.7}, "vibrations": {"method": "Our sums over the same harmonic r²SCAN+rVV10 modes and Allen–Feldman diffusivities of our DFT code, with the cells pooled. A participation ratio is 1 where all atoms share a mode's energy equally.", "known_error": "They weren't checked against measurements. In four cells of various glasses, VASP's wavenumbers agreed within about 5 cm⁻¹ (root mean square). So small a cell describes the lowest band poorly, and overstates a localised mode's participation ratio.", "columns": ["per cent of the modes", "their mean diffusivity in mm²/s", "per cent of the conductivity at 300 K", "their mean participation ratio at Γ", "per cent of the infrared intensity at Γ, by the Born charges of every cell"], "by_wavenumber_per_cm": {"0 to 50": [1.5, 0.894, 5.7, 0.16, 0.5], "50 to 100": [7.4, 0.486, 15.1, 0.22, 1.0], "100 to 150": [9.8, 0.409, 16.5, 0.27, 2.0], "150 to 200": [8.5, 0.374, 12.8, 0.35, 3.6], "200 to 250": [8.0, 0.317, 9.8, 0.39, 4.9], "250 to 300": [6.9, 0.271, 6.9, 0.38, 5.7], "300 to 350": [6.9, 0.261, 6.2, 0.37, 5.5], "350 to 400": [6.6, 0.259, 5.5, 0.34, 7.2], "400 to 450": [6.4, 0.263, 5.2, 0.32, 9.1], "450 to 500": [6.3, 0.251, 4.4, 0.3, 10.2], "500 to 550": [5.9, 0.238, 3.6, 0.28, 9.0], "550 to 600": [5.6, 0.207, 2.7, 0.24, 8.5], "600 to 650": [4.9, 0.204, 2.1, 0.22, 7.9], "650 to 700": [4.0, 0.166, 1.3, 0.17, 5.6], "700 to 750": [4.1, 0.15, 1.0, 0.15, 6.1], "750 to 800": [3.0, 0.146, 0.7, 0.13, 4.6], "800 to 850": [2.4, 0.132, 0.4, 0.09, 4.8], "850 to 900": [1.4, 0.092, 0.1, 0.05, 2.4], "900 to 950": [0.4, 0.056, 0.0, 0.04, 0.9], "950 to 1000": [0.1, 0.025, 0.0, null, 0.0], "1000 to 1050": [0.1, 0.018, 0.0, 0.02, 0.4]}}, "dielectric_response": {"method": "Perturbation theory in r²SCAN+rVV10 by our DFT code, on a shifted 2×2×2 mesh, with the ions' part from the harmonic modes at Γ. One soft mode can dominate that part in a cell, so these are medians over every cell.", "known_error": "These weren't themselves checked against measurements. In 356 oxide cells both constants were a median 2% above those of a method in VASP, whose static constant erred by about 25% against measured oxides. That one was 1.6 to 1.8 times too high for five of nine films with much La or Zr, and only 0.4 to 0.6 of the four highest measured constants, those of Nb₂O₅, SrTa₂O₆, LaLuO₃ and a bismuth borate.", "electronic_dielectric_constant": 3.8, "static_dielectric_constant": 13.9, "mean_born_charges_e": {"Al": 2.8, "In": 3.22, "O": -2.02, "Sn": 3.96, "Zn": 2.13}}, "run_times": ["r²SCAN+rVV10 relaxation, perturbation theory with a field and Allen–Feldman sums in our DFT code, 6 runs (98 to 101 atoms): 462 to 541 s each on 16 vCPUs (AMD EPYC)."]}